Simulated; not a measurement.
{"formula": "LiEu2Fe2N3", "space_group": "C2/c", "property": "electric field gradients and quadrupole couplings", "method": {"name": "r²SCAN", "program": "dft", "known_error": "In our tests on 74 crystals, none a known magnet or with a U, 83 quadrupole couplings lay typically 10% from the measured ones, but small ones can be far off, and in four salts with nearly degenerate d orbitals Fe's Mössbauer splittings were mostly 1.6 to 3 times too large."}, "notes": ["The gradients are for atoms at rest. Vzz is the tensor's principal value of largest size. A coupling is the size of eQVzz/h, for the isotope's tabulated quadrupole moment Q (Stone, IAEA, INDC(NDS)-0833, 2021). A site's number counts its element's sites in the structure's order.", "Spin–orbit coupling is left out, which can move the gradients at and beside Eu. In our tests it moved some heavy elements' by next to nothing, and Bi's in Bi₂Se₃ by over half.", "We haven't compared a gradient at Eu with measurement, so the known error doesn't cover it.", "The remaining notes are on the crystal's structure and ground state.", "r²SCAN can make the volume of a compound of divalent Eu 5% too small. It also binds trivalent Eu too weakly, by about 0.6 eV for each Eu atom beyond its usual error, in our test against measurement.", "r²SCAN can give a metal moments that are too large, or that the real one lacks, and can choose the wrong order."], "caution": "Some of these results are doubtful; see the notes after them.", "values": {"sites": {"Li": {"Vzz_1e21_V_per_m2": -0.39, "asymmetry": 0.12, "isotope": "7Li", "quadrupole_coupling_size_MHz": 0.373, "highest_NQR_line_MHz": 0.187}, "Eu": {"Vzz_1e21_V_per_m2": -12.7, "asymmetry": 0.67, "isotope": "151Eu", "quadrupole_coupling_size_MHz": 277, "highest_NQR_line_MHz": 77.4}, "Fe": {"Vzz_1e21_V_per_m2": 8.9, "asymmetry": 0.67}, "N1": {"Vzz_1e21_V_per_m2": 1.1, "asymmetry": 0.64, "Vzz_axis": "at 87° to its shortest bond (to Fe)", "isotope": "14N", "quadrupole_coupling_size_MHz": 0.546, "highest_NQR_line_MHz": 0.496}, "N2": {"Vzz_1e21_V_per_m2": -1.46, "asymmetry": 0.26, "isotope": "14N", "quadrupole_coupling_size_MHz": 0.72, "highest_NQR_line_MHz": 0.587}}}, "structure": {"cell": {"a": 6.435, "b": 11.075, "c": 6.419, "beta": 93.31}, "sites": [["Li", "4e", 0, 0.1871, 0.25], ["Eu", "8f", 0.2436, 0.0672, 0.9041], ["Fe", "8f", 0.1277, 0.2972, 0.6069], ["N", "4e", 0, 0.5794, 0.25], ["N", "8f", 0.1388, 0.1343, 0.523]], "relaxed_in": "r²SCAN", "starting_structure": "a guess, made by putting other elements into another crystal's structure, and relaxing or resizing it with learned potentials"}, "ground_state": {"method": "r²SCAN", "program": "dft", "energy_above_hull_meV_per_atom": 0, "magnetic_order": "ferrimagnetic", "kind_of_order_is_decided_in_this_method": false}, "notes_on_the_results": {"notes": ["By Löwdin's projections, N1's p orbital along the axis of Vzz holds 1.40 electrons, and the two across it 1.41 each on average; N2's p orbital along the axis of Vzz holds 1.45 electrons, and the two across it 1.42 each on average. These counts move charge from anions to cations, so they compare only between sites with like neighbours, and to about 0.03 electron. In our tests an imbalance of under 0.2 electron followed the gradient poorly.", "At Li, Eu and Fe, a coarser mesh of k-points may change the gradient by up to a quarter, or by 0.04 × 10²¹ V/m² where it is small.", "The gradients are those of the magnetic state, whose order, uneven filling of the orbitals or slight distortion can give a site a gradient or an asymmetry that the structure's symmetry forbids. Where it makes a site's atoms differ, the largest is given. Vzz runs from −1.46 to −1.37 at N2, from −12.7 to −11.3 at Eu and from +8.52 to +8.90 at Fe. An NQR line leaves out the hyperfine field of that order, which would split it.", "The remaining notes are on the crystal's structure and ground state.", "The magnetic order is undecided, since the lowest states are too close to rank with confidence.", "In its magnetic order, a distortion shifts atoms by up to 0.02 Å, which is averaged out in the structure that is given.", "r²SCAN puts europium's filled 4f states too high, which often closes a gap, and then makes its magnetic order unreliable. In that functional the crystal's electrons nearly fill whole bands, so the real one may well be a semiconductor."]}, "run_times": {"this_property": ["r²SCAN single point with electric field gradients, 2 runs (16 atoms, spin-polarised): 2.5 min (384 k-points) and 6.4 min (900 k-points) on 16 vCPUs (AMD EPYC).", "r²SCAN single point (16 atoms, 384 k-points, spin-polarised): 2.8 min on 16 vCPUs (AMD EPYC).", "Together these used 3.1 vCPU-hours."]}}